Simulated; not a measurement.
{"series": "Substitutional Si at the 90° Shockley partial (double period) in diamond-cubic elements", "what_changes": "the host", "about": "These values are gathered from the members' own records, and the series may have further members that aren't given here. A pair of members is compared in the methods that have both. The methods disagree on it if two put it in opposite orders, each by more than any stated margin, and it's otherwise too close to tell if one is within that margin. Signs are counted likewise. A percentage is null where the mean size is within the margin. Agreement between methods doesn't show that they're right.", "quantities": [{"quantity": "the binding energy at the best place found, with the Fermi level at mid-gap unless a note says otherwise, in eV (positive for attraction)", "methods_and_checks": ["Plane-wave PAW DFT, on periodic arrays of dislocations 1 to 4 nm apart. r²SCAN relaxed the structures, and the other methods are single points. This kind of calculation missed its small check against measurements. In Si, r²SCAN binds neutral O 44% and neutral B 90% more strongly than measured, and neutral Au 53% more weakly, though measurements average over sites. A weaker check of sites, mostly against images of nitride alloys, passed with 9 of 10: in eight cases in GaN, AlN and diamond (four from one experiment) r²SCAN puts the solute on the observed side of the core, as its size alone would, and in GaN it picks the dislocation that gathers more Al, but not the one that gathers more Mg. Binding energies in other hosts, and the charge levels, are unchecked."], "members": [{"member": "diamond", "r²SCAN": 2.62, "HSE06": 2.66, "dielectric-dependent r²SCAN hybrid": 2.67}, {"member": "Ge", "note": "Its record lists doubts.", "r²SCAN": 0.08, "HSE06": 0.08, "dielectric-dependent r²SCAN hybrid": 0.08}], "agreement": {"margin": 0.03, "all methods": {"on_each_member's_sign": {"agree": 2, "disagree": 0}, "on_each_pair's_order": {"agree": 1, "disagree": 0}}, "HSE06 against r²SCAN": {"on_each_member's_sign": {"agree": 2, "disagree": 0}, "on_each_pair's_order": {"agree": 1, "disagree": 0}, "mean_difference": 0.02, "mean_absolute_difference_as_percent_of_the_mean_size": 1.5, "mean_absolute_difference_in_changes_between_members_as_percent_of_their_mean_size": 1.6}, "dielectric-dependent r²SCAN hybrid against r²SCAN": {"on_each_member's_sign": {"agree": 2, "disagree": 0}, "on_each_pair's_order": {"agree": 1, "disagree": 0}, "mean_difference": 0.025, "mean_absolute_difference_as_percent_of_the_mean_size": 1.9, "mean_absolute_difference_in_changes_between_members_as_percent_of_their_mean_size": 2.0}}}]}